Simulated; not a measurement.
{"material": "amorphous B₀.₆Sc₀.₄O₁.₅ on GaN", "family": "amorphous insulators on GaN and silicon carbide", "design": {"channel": "GaN", "host": "B", "guest": "Sc", "share": 0.4, "nitrogen": 0}, "what": "one periodic stack of amorphous B₀.₆Sc₀.₄O₁.₅ and GaN(0001), with two interfaces", "formula": "Ga120Sc20B30H18N120O84", "method": "Quenched from the melt with the learned potential PET-MAD, and partly relaxed in r²SCAN with the channel's inner planes held. The barriers use this stack's line-up, HSE06 edges for the channel, and dielectric-dependent PBE0 edges for the vibrating glass. The channel is two mirrored halves, whose backs are capped with hydrogen and face each other across a gap.", "check_against_measurements": {"summary": "Barriers for holes were compared with 18 photoemission values from three groups, mostly of simple oxides on GaN. A change of insulator within one group's values was 0.63 eV off, against 1.03 eV for predicting no change, but among the metal oxides alone it was hardly better than predicting no change. Barriers for electrons failed the same check (1.6 eV off, no better than no change), and oxynitrides, the interface's own dipole and the other properties are unchecked.", "properties": {"barrier for holes": {"bar": "missed, with an error in a change of 0.63 eV, where 0.5 was allowed and predicting no change gives 1.03", "least_change_taken_as_resolved": "0.65 eV"}}, "failed": {"barrier for electrons": "an error in a change of 1.63 eV, against a bar of 0.50 and 1.60 for predicting no change"}}, "known_limit": "Against 12 measured cases on GaN and SiC, ten of this method's conduction edges were within about 0.8 eV, as often high as low. MgO's was about 3 eV too low, and that of an oxide of Al and Ti 1.5 eV too high. So a change in the barrier for electrons between insulators was no better than predicting none.", "caveats": ["By our own rule, a cell is partly crystallised if its cations' strongest Bragg peak is over half a perfect crystal's. Glassy ones have 0.15 to 0.4 of it, and some lie between.", "The hybrid's gaps of these glasses can miss those of real films by about 2 eV either way. Silica's is 9.9 eV against a measured 8.9 (Afanas'ev and Stesmans, 2000), and MgO's barriers on GaN are 2.3 eV for holes and 0.1 for electrons, against a measured 1.2 and 2.8 (Supardan and colleagues, 2019)."], "quench_ps": 13.8, "partly_crystallised": false, "strongest_bragg_peak_of_the_cations": 0.156, "barriers_ev": {"electrons": 2.92, "holes": 1.686}, "r2scan_gap_at_one_k_point_ev": 2.292, "largest_force_left_ev_angstrom": 0.239, "structure_from_learned_potential": {"lattice_angstrom": [[9.567, 5.524, 0.0], [-9.567, 5.524, 0.0], [0.0, 0.0, 46.079]], "sites_fractional": [["Ga", 0.0051, 0.5013, 0.6111], ["Ga", 0.1639, 0.8323, 0.6084], ["Ga", 0.9979, 0.9973, 0.607], ["Ga", 0.1716, 0.3331, 0.6113], ["Ga", 0.3302, 0.66, 0.6076], ["Ga", 0.3322, 0.1616, 0.6082], ["Ga", 0.501, 0.494, 0.6053], ["Ga", 0.6657, 0.8269, 0.6101], ["Ga", 0.498, 0.9958, 0.6091], ["Ga", 0.6611, 0.3164, 0.6083], ["Ga", 0.8265, 0.6555, 0.6086], ["Ga", 0.8357, 0.1645, 0.6105], ["N", 0.1665, 0.6681, 0.5949], ["N", 0.3311, 0.995, 0.5942], ["N", 0.1648, 0.1654, 0.5949], ["N", 0.3326, 0.4949, 0.5941], ["N", 0.4993, 0.8276, 0.5962], ["N", 0.4987, 0.324, 0.5939], ["N", 0.6665, 0.664, 0.5939], ["N", 0.8313, 0.9967, 0.5958], ["N", 0.6699, 0.1576, 0.5945], ["N", 0.8319, 0.4895, 0.5962], ["N", 0.9933, 0.8269, 0.5949], ["N", 0.0033, 0.3328, 0.5971], ["Ga", 0.1663, 0.667, 0.5526], ["Ga", 0.3331, 0.9993, 0.5524], ["Ga", 0.1668, 0.1675, 0.5526], ["Ga", 0.3324, 0.4987, 0.5522], ["Ga", 0.5003, 0.8328, 0.5531], ["Ga", 0.4998, 0.3314, 0.5519], ["Ga", 0.6673, 0.6673, 0.5521], ["Ga", 0.8328, 0.9999, 0.5529], ["Ga", 0.6675, 0.1654, 0.5525], ["Ga", 0.8336, 0.4983, 0.5532], ["Ga", 0.9991, 0.8323, 0.5524], ["Ga", 0.0007, 0.3334, 0.5538], ["N", 0.0, 0.5, 0.5386], ["N", 0.1667, 0.8333, 0.5386], ["N", 0.0, 0.0, 0.5386], ["N", 0.1667, 0.3333, 0.5386], ["N", 0.3333, 0.6667, 0.5386], ["N", 0.3333, 0.1667, 0.5386], ["N", 0.5, 0.5, 0.5386], ["N", 0.6667, 0.8333, 0.5386], ["N", 0.5, 0.0, 0.5386], ["N", 0.6667, 0.3333, 0.5386], ["N", 0.8333, 0.6667, 0.5386], ["N", 0.8333, 0.1667, 0.5386], ["Ga", 0.0, 0.5, 0.4962], ["Ga", 0.1667, 0.8333, 0.4962], ["Ga", 0.0, 0.0, 0.4962], ["Ga", 0.1667, 0.3333, 0.4962], ["Ga", 0.3333, 0.6667, 0.4962], ["Ga", 0.3333, 0.1667, 0.4962], ["Ga", 0.5, 0.5, 0.4962], ["Ga", 0.6667, 0.8333, 0.4962], ["Ga", 0.5, 0.0, 0.4962], ["Ga", 0.6667, 0.3333, 0.4962], ["Ga", 0.8333, 0.6667, 0.4962], ["Ga", 0.8333, 0.1667, 0.4962], ["N", 0.1667, 0.6667, 0.4823], ["N", 0.3333, 1.0, 0.4823], ["N", 0.1667, 0.1667, 0.4823], ["N", 0.3333, 0.5, 0.4823], ["N", 0.5, 0.8333, 0.4823], ["N", 0.5, 0.3333, 0.4823], ["N", 0.6667, 0.6667, 0.4823], ["N", 0.8333, 1.0, 0.4823], ["N", 0.6667, 0.1667, 0.4823], ["N", 0.8333, 0.5, 0.4823], ["N", 0.0, 0.8333, 0.4823], ["N", 1.0, 0.3333, 0.4823], ["Ga", 0.1667, 0.6667, 0.4398], ["Ga", 0.3333, 1.0, 0.4398], ["Ga", 0.1667, 0.1667, 0.4398], ["Ga", 0.3333, 0.5, 0.4398], ["Ga", 0.5, 0.8333, 0.4398], ["Ga", 0.5, 0.3333, 0.4398], ["Ga", 0.6667, 0.6667, 0.4398], ["Ga", 0.8333, 1.0, 0.4398], ["Ga", 0.6667, 0.1667, 0.4398], ["Ga", 0.8333, 0.5, 0.4398], ["Ga", 0.0, 0.8333, 0.4398], ["Ga", 1.0, 0.3333, 0.4398], ["N", 0.0, 0.5, 0.4259], ["N", 0.1667, 0.8333, 0.4259], ["N", 0.0, 0.0, 0.4259], ["N", 0.1667, 0.3333, 0.4259], ["N", 0.3333, 0.6667, 0.4259], ["N", 0.3333, 0.1667, 0.4259], ["N", 0.5, 0.5, 0.4259], ["N", 0.6667, 0.8333, 0.4259], ["N", 0.5, 0.0, 0.4259], ["N", 0.6667, 0.3333, 0.4259], ["N", 0.8333, 0.6667, 0.4259], ["N", 0.8333, 0.1667, 0.4259], ["Ga", 0.0, 0.5, 0.3834], ["Ga", 0.1667, 0.8333, 0.3834], ["Ga", 0.0, 0.0, 0.3834], ["Ga", 0.1667, 0.3333, 0.3834], ["Ga", 0.3333, 0.6667, 0.3834], ["Ga", 0.3333, 0.1667, 0.3834], ["Ga", 0.5, 0.5, 0.3834], ["Ga", 0.6667, 0.8333, 0.3834], ["Ga", 0.5, 0.0, 0.3834], ["Ga", 0.6667, 0.3333, 0.3834], ["Ga", 0.8333, 0.6667, 0.3834], ["Ga", 0.8333, 0.1667, 0.3834], ["N", 0.1667, 0.6667, 0.3696], ["N", 0.3333, 1.0, 0.3696], ["N", 0.1667, 0.1667, 0.3696], ["N", 0.3333, 0.5, 0.3696], ["N", 0.5, 0.8333, 0.3696], ["N", 0.5, 0.3333, 0.3696], ["N", 0.6667, 0.6667, 0.3696], ["N", 0.8333, 1.0, 0.3696], ["N", 0.6667, 0.1667, 0.3696], ["N", 0.8333, 0.5, 0.3696], ["N", 0.0, 0.8333, 0.3696], ["N", 1.0, 0.3333, 0.3696], ["H", 0.3333, 1.0, 0.3474], ["H", 0.1667, 0.1667, 0.3474], ["H", 0.3333, 0.5, 0.3474], ["H", 0.5, 0.8333, 0.3474], ["H", 0.6667, 0.6667, 0.3474], ["H", 0.6667, 0.1667, 0.3474], ["H", 0.8333, 0.5, 0.3474], ["H", 0.0, 0.8333, 0.3474], ["H", 1.0, 0.3333, 0.3474], ["Ga", 0.009, 0.5016, 0.9999], ["Ga", 0.1583, 0.8213, 0.9969], ["Ga", 0.0083, 0.0076, 0.9992], ["Ga", 0.1707, 0.3369, 0.0009], ["Ga", 0.3389, 0.6797, 0.0015], ["Ga", 0.3367, 0.1688, 0.0008], ["Ga", 0.5066, 0.5027, 0.0013], ["Ga", 0.6767, 0.8375, 0.0025], ["Ga", 0.512, 0.0004, 0.0028], ["Ga", 0.6709, 0.3342, 0.0005], ["Ga", 0.8328, 0.6666, 0.997], ["Ga", 0.8379, 0.174, 0.0003], ["N", 0.1698, 0.6683, 0.0155], ["N", 0.3346, 0.9954, 0.0102], ["N", 0.1738, 0.172, 0.0156], ["N", 0.3386, 0.5079, 0.0121], ["N", 0.5086, 0.8353, 0.016], ["N", 0.5041, 0.3333, 0.0143], ["N", 0.6712, 0.6685, 0.0149], ["N", 0.8425, 0.0089, 0.0136], ["N", 0.6697, 0.1685, 0.0153], ["N", 0.8399, 0.5027, 0.0123], ["N", 0.9993, 0.8349, 0.0119], ["N", 0.0056, 0.3358, 0.0146], ["Ga", 0.1666, 0.667, 0.0568], ["Ga", 0.3322, 0.9984, 0.0554], ["Ga", 0.167, 0.1671, 0.0569], ["Ga", 0.3339, 0.5011, 0.0559], ["Ga", 0.501, 0.833, 0.0576], ["Ga", 0.5005, 0.333, 0.0566], ["Ga", 0.668, 0.6669, 0.0567], ["Ga", 0.8356, 0.0021, 0.0562], ["Ga", 0.6675, 0.1673, 0.0572], ["Ga", 0.8348, 0.5013, 0.0554], ["Ga", 0.9995, 0.8332, 0.055], ["Ga", 0.0008, 0.3339, 0.0565], ["N", 0.0, 0.5, 0.0703], ["N", 0.1667, 0.8333, 0.0703], ["N", 0.0, 0.0, 0.0703], ["N", 0.1667, 0.3333, 0.0703], ["N", 0.3333, 0.6667, 0.0703], ["N", 0.3333, 0.1667, 0.0703], ["N", 0.5, 0.5, 0.0703], ["N", 0.6667, 0.8333, 0.0703], ["N", 0.5, 0.0, 0.0703], ["N", 0.6667, 0.3333, 0.0703], ["N", 0.8333, 0.6667, 0.0703], ["N", 0.8333, 0.1667, 0.0703], ["Ga", 0.0, 0.5, 0.1127], ["Ga", 0.1667, 0.8333, 0.1127], ["Ga", 0.0, 0.0, 0.1127], ["Ga", 0.1667, 0.3333, 0.1127], ["Ga", 0.3333, 0.6667, 0.1127], ["Ga", 0.3333, 0.1667, 0.1127], ["Ga", 0.5, 0.5, 0.1127], ["Ga", 0.6667, 0.8333, 0.1127], ["Ga", 0.5, 0.0, 0.1127], ["Ga", 0.6667, 0.3333, 0.1127], ["Ga", 0.8333, 0.6667, 0.1127], ["Ga", 0.8333, 0.1667, 0.1127], ["N", 0.1667, 0.6667, 0.1266], ["N", 0.3333, 1.0, 0.1266], ["N", 0.1667, 0.1667, 0.1266], ["N", 0.3333, 0.5, 0.1266], ["N", 0.5, 0.8333, 0.1266], ["N", 0.5, 0.3333, 0.1266], ["N", 0.6667, 0.6667, 0.1266], ["N", 0.8333, 1.0, 0.1266], ["N", 0.6667, 0.1667, 0.1266], ["N", 0.8333, 0.5, 0.1266], ["N", 0.0, 0.8333, 0.1266], ["N", 1.0, 0.3333, 0.1266], ["Ga", 0.1667, 0.6667, 0.1691], ["Ga", 0.3333, 1.0, 0.1691], ["Ga", 0.1667, 0.1667, 0.1691], ["Ga", 0.3333, 0.5, 0.1691], ["Ga", 0.5, 0.8333, 0.1691], ["Ga", 0.5, 0.3333, 0.1691], ["Ga", 0.6667, 0.6667, 0.1691], ["Ga", 0.8333, 1.0, 0.1691], ["Ga", 0.6667, 0.1667, 0.1691], ["Ga", 0.8333, 0.5, 0.1691], ["Ga", 0.0, 0.8333, 0.1691], ["Ga", 1.0, 0.3333, 0.1691], ["N", 0.0, 0.5, 0.183], ["N", 0.1667, 0.8333, 0.183], ["N", 0.0, 0.0, 0.183], ["N", 0.1667, 0.3333, 0.183], ["N", 0.3333, 0.6667, 0.183], ["N", 0.3333, 0.1667, 0.183], ["N", 0.5, 0.5, 0.183], ["N", 0.6667, 0.8333, 0.183], ["N", 0.5, 0.0, 0.183], ["N", 0.6667, 0.3333, 0.183], ["N", 0.8333, 0.6667, 0.183], ["N", 0.8333, 0.1667, 0.183], ["Ga", 0.0, 0.5, 0.2255], ["Ga", 0.1667, 0.8333, 0.2255], ["Ga", 0.0, 0.0, 0.2255], ["Ga", 0.1667, 0.3333, 0.2255], ["Ga", 0.3333, 0.6667, 0.2255], ["Ga", 0.3333, 0.1667, 0.2255], ["Ga", 0.5, 0.5, 0.2255], ["Ga", 0.6667, 0.8333, 0.2255], ["Ga", 0.5, 0.0, 0.2255], ["Ga", 0.6667, 0.3333, 0.2255], ["Ga", 0.8333, 0.6667, 0.2255], ["Ga", 0.8333, 0.1667, 0.2255], ["N", 0.1667, 0.6667, 0.2393], ["N", 0.3333, 1.0, 0.2393], ["N", 0.1667, 0.1667, 0.2393], ["N", 0.3333, 0.5, 0.2393], ["N", 0.5, 0.8333, 0.2393], ["N", 0.5, 0.3333, 0.2393], ["N", 0.6667, 0.6667, 0.2393], ["N", 0.8333, 1.0, 0.2393], ["N", 0.6667, 0.1667, 0.2393], ["N", 0.8333, 0.5, 0.2393], ["N", 0.0, 0.8333, 0.2393], ["N", 1.0, 0.3333, 0.2393], ["H", 0.3333, 1.0, 0.2615], ["H", 0.1667, 0.1667, 0.2615], ["H", 0.3333, 0.5, 0.2615], ["H", 0.5, 0.8333, 0.2615], ["H", 0.6667, 0.6667, 0.2615], ["H", 0.6667, 0.1667, 0.2615], ["H", 0.8333, 0.5, 0.2615], ["H", 0.0, 0.8333, 0.2615], ["H", 1.0, 0.3333, 0.2615], ["Sc", 0.3454, 0.7552, 0.8963], ["O", 0.9665, 0.5143, 0.7312], ["O", 0.7831, 0.6423, 0.9584], ["O", 0.2396, 0.7392, 0.8592], ["B", 0.2417, 0.3508, 0.7241], ["B", 0.6076, 0.8776, 0.9471], ["B", 0.5225, 0.4381, 0.8459], ["O", 0.1351, 0.8645, 0.6482], ["O", 0.5599, 0.0264, 0.7605], ["B", 0.8892, 0.4116, 0.7521], ["O", 0.3903, 0.6329, 0.7827], ["O", 0.1269, 0.9728, 0.8328], ["O", 0.35, 0.8161, 0.7975], ["O", 0.3173, 0.4884, 0.7163], ["O", 0.1606, 0.6381, 0.9202], ["Sc", 0.5465, 0.2269, 0.837], ["O", 0.6278, 0.0605, 0.8257], ["B", 0.1344, 0.2797, 0.8056], ["B", 0.7926, 0.1266, 0.6778], ["B", 0.7805, 0.798, 0.806], ["O", 0.6242, 0.5511, 0.9167], ["O", 0.2924, 0.2754, 0.7387], ["O", 0.4754, 0.1401, 0.6878], ["O", 0.6934, 0.2772, 0.8717], ["O", 0.3487, 0.566, 0.902], ["O", 0.3054, 0.3065, 0.9082], ["O", 0.6628, 0.5886, 0.7399], ["O", 0.8083, 0.8849, 0.8257], ["O", 0.8707, 0.1652, 0.651], ["B", 0.0609, 0.8998, 0.8589], ["O", 0.3142, 0.1994, 0.9608], ["O", 0.0314, 0.0043, 0.6505], ["O", 0.7587, 0.7928, 0.696], ["O", 0.492, 0.535, 0.857], ["Sc", 0.6319, 0.46, 0.7847], ["O", 0.6738, 0.1242, 0.682], ["O", 0.2135, 0.4013, 0.7904], ["O", 0.7582, 0.4257, 0.7017], ["O", 0.0075, 0.5459, 0.8582], ["O", 0.5224, 0.1794, 0.9116], ["B", 0.0555, 0.9174, 0.7332], ["O", 0.0269, 0.1646, 0.7927], ["O", 0.5676, 0.8281, 0.7384], ["O", 0.7519, 0.7134, 0.7853], ["O", 0.5682, 0.2532, 0.795], ["Sc", 0.3311, 0.9468, 0.7644], ["O", 0.0841, 0.9219, 0.7039], ["O", 0.6662, 0.3084, 0.9607], ["O", 0.0836, 0.3567, 0.8887], ["O", 0.3657, 0.9367, 0.9298], ["Sc", 0.7443, 0.7989, 0.7416], ["O", 0.0677, 0.5123, 0.9614], ["O", 0.3675, 0.1109, 0.7334], ["O", 0.1148, 0.8578, 0.7503], ["B", 0.756, 0.2692, 0.9488], ["O", 0.2103, 0.6494, 0.69], ["O", 0.8315, 0.2752, 0.8223], ["O", 0.833, 0.2237, 0.9625], ["O", 0.5087, 0.4793, 0.6444], ["O", 0.0442, 0.7728, 0.8652], ["B", 0.4043, 0.053, 0.7091], ["O", 0.1915, 0.3342, 0.6522], ["Sc", 0.4367, 0.8855, 0.8394], ["Sc", 0.9242, 0.7965, 0.6733], ["O", 0.3394, 0.7601, 0.9645], ["Sc", 0.9801, 0.0665, 0.8404], ["B", 0.162, 0.0006, 0.65], ["B", 0.7637, 0.143, 0.8348], ["O", 0.4573, 0.9754, 0.8834], ["B", 0.6572, 0.778, 0.6759], ["O", 0.53, 0.4942, 0.9618], ["O", 0.1058, 0.2681, 0.7159], ["O", 0.2725, 0.0423, 0.7913], ["B", 0.3558, 0.4956, 0.788], ["Sc", 0.5537, 0.6734, 0.89], ["O", 0.2818, 0.1197, 0.647], ["Sc", 0.2842, 0.3784, 0.8714], ["Sc", 0.712, 0.2107, 0.7837], ["O", 0.6266, 0.2723, 0.6477], ["O", 0.533, 0.3496, 0.7418], ["O", 0.4537, 0.4603, 0.7898], ["Sc", 0.9539, 0.1438, 0.7488], ["O", 0.7712, 0.2812, 0.9183], ["O", 0.5248, 0.4575, 0.6978], ["O", 0.4952, 0.7785, 0.8648], ["B", 0.6245, 0.9538, 0.7532], ["B", 0.3309, 0.7139, 0.7783], ["O", 0.7994, 0.4247, 0.7701], ["O", 0.8404, 0.1228, 0.8554], ["Sc", 0.9226, 0.3507, 0.8657], ["B", 0.0967, 0.6844, 0.8602], ["B", 0.6569, 0.5751, 0.946], ["O", 0.518, 0.7085, 0.6836], ["O", 0.8085, 0.6278, 0.6483], ["B", 0.4134, 0.8845, 0.9514], ["O", 0.1516, 0.2717, 0.8354], ["B", 0.1793, 0.1861, 0.9582], ["B", 0.5634, 0.1259, 0.6654], ["O", 0.8919, 0.2892, 0.7546], ["O", 0.2974, 0.6136, 0.6468], ["Sc", 0.4608, 0.3333, 0.9295], ["O", 0.2721, 0.7166, 0.7517], ["O", 0.0938, 0.7435, 0.9606], ["O", 0.6892, 0.8482, 0.963], ["O", 0.0633, 0.0604, 0.9612], ["B", 0.8826, 0.5264, 0.7096], ["O", 0.7076, 0.8307, 0.6491], ["O", 0.3544, 0.913, 0.7141], ["O", 0.367, 0.0314, 0.8364], ["B", 0.5777, 0.4726, 0.725], ["B", 0.257, 0.016, 0.8197], ["Sc", 0.0401, 0.176, 0.6751], ["O", 0.4929, 0.0091, 0.6475], ["B", 0.1811, 0.6011, 0.6618], ["B", 0.6635, 0.2473, 0.8996], ["O", 0.0514, 0.542, 0.6501], ["B", 0.1111, 0.6424, 0.9476], ["O", 0.7597, 0.9965, 0.7621], ["O", 0.1747, 0.312, 0.9599], ["Sc", 0.1388, 0.7507, 0.7171], ["Sc", 0.3842, 0.497, 0.671], ["Sc", 0.1675, 0.4467, 0.925], ["O", 0.9576, 0.9503, 0.7431], ["Sc", 0.6552, 0.4445, 0.668], ["B", 0.4491, 0.0325, 0.9075], ["O", 0.9972, 0.9594, 0.8727], ["O", 0.5546, 0.9699, 0.9604], ["O", 0.6367, 0.4596, 0.8307], ["O", 0.5522, 0.8253, 0.9211], ["O", 0.8632, 0.1011, 0.6994], ["O", 0.947, 0.66, 0.6986], ["B", 0.3975, 0.2465, 0.7379], ["O", 0.4233, 0.3022, 0.8533], ["Sc", 0.3873, 0.7047, 0.716]]}, "structure_after_r2scan": {"lattice_angstrom": [[9.567, 5.524, 0.0], [-9.567, 5.524, 0.0], [0.0, 0.0, 46.079]], "sites_fractional": [["Ga", 0.0035, 0.5017, 0.6108], ["Ga", 0.1632, 0.8335, 0.609], ["Ga", 0.9988, 0.0003, 0.606], ["Ga", 0.171, 0.3326, 0.613], ["Ga", 0.3285, 0.6612, 0.6081], ["Ga", 0.332, 0.1632, 0.6084], ["Ga", 0.5004, 0.4959, 0.6051], ["Ga", 0.6677, 0.8291, 0.6102], ["Ga", 0.5007, 0.9991, 0.6095], ["Ga", 0.6634, 0.3201, 0.608], ["Ga", 0.8283, 0.6587, 0.6085], ["Ga", 0.8371, 0.1655, 0.6116], ["N", 0.166, 0.6696, 0.595], ["N", 0.3322, 0.9962, 0.5947], ["N", 0.1664, 0.1686, 0.5946], ["N", 0.3308, 0.4959, 0.5947], ["N", 0.4996, 0.8286, 0.5968], ["N", 0.4992, 0.326, 0.594], ["N", 0.6669, 0.6657, 0.5939], ["N", 0.831, 0.9984, 0.5956], ["N", 0.6723, 0.1607, 0.5946], ["N", 0.8325, 0.4928, 0.596], ["N", 0.9944, 0.8289, 0.5946], ["N", 0.004, 0.3338, 0.5976], ["Ga", 0.1662, 0.6674, 0.5527], ["Ga", 0.3332, 0.9994, 0.5527], ["Ga", 0.1673, 0.1685, 0.5526], ["Ga", 0.3316, 0.4985, 0.5526], ["Ga", 0.5002, 0.8329, 0.5535], ["Ga", 0.4997, 0.3315, 0.5521], ["Ga", 0.6675, 0.6676, 0.5521], ["Ga", 0.8324, 0.0003, 0.5529], ["Ga", 0.668, 0.1658, 0.5527], ["Ga", 0.8336, 0.4989, 0.5532], ["Ga", 0.9993, 0.8324, 0.5524], ["Ga", 0.0009, 0.3332, 0.5542], ["N", 0.0, 0.5, 0.5386], ["N", 0.1667, 0.8333, 0.5386], ["N", 0.0, 0.0, 0.5386], ["N", 0.1667, 0.3333, 0.5386], ["N", 0.3333, 0.6667, 0.5386], ["N", 0.3333, 0.1667, 0.5386], ["N", 0.5, 0.5, 0.5386], ["N", 0.6667, 0.8333, 0.5386], ["N", 0.5, 0.0, 0.5386], ["N", 0.6667, 0.3333, 0.5386], ["N", 0.8333, 0.6667, 0.5386], ["N", 0.8333, 0.1667, 0.5386], ["Ga", 0.0, 0.5, 0.4962], ["Ga", 0.1667, 0.8333, 0.4962], ["Ga", 0.0, 0.0, 0.4962], ["Ga", 0.1667, 0.3333, 0.4962], ["Ga", 0.3333, 0.6667, 0.4962], ["Ga", 0.3333, 0.1667, 0.4962], ["Ga", 0.5, 0.5, 0.4962], ["Ga", 0.6667, 0.8333, 0.4962], ["Ga", 0.5, 0.0, 0.4962], ["Ga", 0.6667, 0.3333, 0.4962], ["Ga", 0.8333, 0.6667, 0.4962], ["Ga", 0.8333, 0.1667, 0.4962], ["N", 0.1667, 0.6667, 0.4823], ["N", 0.3333, 1.0, 0.4823], ["N", 0.1667, 0.1667, 0.4823], ["N", 0.3333, 0.5, 0.4823], ["N", 0.5, 0.8333, 0.4823], ["N", 0.5, 0.3333, 0.4823], ["N", 0.6667, 0.6667, 0.4823], ["N", 0.8333, 1.0, 0.4823], ["N", 0.6667, 0.1667, 0.4823], ["N", 0.8333, 0.5, 0.4823], ["N", 0.0, 0.8333, 0.4823], ["N", 1.0, 0.3333, 0.4823], ["Ga", 0.1667, 0.6667, 0.4398], ["Ga", 0.3333, 1.0, 0.4398], ["Ga", 0.1667, 0.1667, 0.4398], ["Ga", 0.3333, 0.5, 0.4398], ["Ga", 0.5, 0.8333, 0.4398], ["Ga", 0.5, 0.3333, 0.4398], ["Ga", 0.6667, 0.6667, 0.4398], ["Ga", 0.8333, 1.0, 0.4398], ["Ga", 0.6667, 0.1667, 0.4398], ["Ga", 0.8333, 0.5, 0.4398], ["Ga", 0.0, 0.8333, 0.4398], ["Ga", 1.0, 0.3333, 0.4398], ["N", 0.0, 0.5, 0.4259], ["N", 0.1667, 0.8333, 0.4259], ["N", 0.0, 0.0, 0.4259], ["N", 0.1667, 0.3333, 0.4259], ["N", 0.3333, 0.6667, 0.4259], ["N", 0.3333, 0.1667, 0.4259], ["N", 0.5, 0.5, 0.4259], ["N", 0.6667, 0.8333, 0.4259], ["N", 0.5, 0.0, 0.4259], ["N", 0.6667, 0.3333, 0.4259], ["N", 0.8333, 0.6667, 0.4259], ["N", 0.8333, 0.1667, 0.4259], ["Ga", 0.0, 0.5, 0.3834], ["Ga", 0.1667, 0.8333, 0.3834], ["Ga", 0.0, 0.0, 0.3834], ["Ga", 0.1667, 0.3333, 0.3834], ["Ga", 0.3333, 0.6667, 0.3834], ["Ga", 0.3333, 0.1667, 0.3834], ["Ga", 0.5, 0.5, 0.3834], ["Ga", 0.6667, 0.8333, 0.3834], ["Ga", 0.5, 0.0, 0.3834], ["Ga", 0.6667, 0.3333, 0.3834], ["Ga", 0.8333, 0.6667, 0.3834], ["Ga", 0.8333, 0.1667, 0.3834], ["N", 0.1667, 0.6667, 0.3696], ["N", 0.3333, 1.0, 0.3696], ["N", 0.1667, 0.1667, 0.3696], ["N", 0.3333, 0.5, 0.3696], ["N", 0.5, 0.8333, 0.3696], ["N", 0.5, 0.3333, 0.3696], ["N", 0.6667, 0.6667, 0.3696], ["N", 0.8333, 1.0, 0.3696], ["N", 0.6667, 0.1667, 0.3696], ["N", 0.8333, 0.5, 0.3696], ["N", 0.0, 0.8333, 0.3696], ["N", 1.0, 0.3333, 0.3696], ["H", 0.3333, 1.0, 0.3474], ["H", 0.1667, 0.1667, 0.3474], ["H", 0.3333, 0.5, 0.3474], ["H", 0.5, 0.8333, 0.3474], ["H", 0.6667, 0.6667, 0.3474], ["H", 0.6667, 0.1667, 0.3474], ["H", 0.8333, 0.5, 0.3474], ["H", 0.0, 0.8333, 0.3474], ["H", 1.0, 0.3333, 0.3474], ["Ga", 0.0039, 0.5021, 0.0002], ["Ga", 0.1524, 0.8208, 0.9975], ["Ga", 0.004, 0.0075, 0.9992], ["Ga", 0.1656, 0.3376, 0.0014], ["Ga", 0.3345, 0.6805, 0.0011], ["Ga", 0.3324, 0.1712, 0.9992], ["Ga", 0.5023, 0.5029, 0.0008], ["Ga", 0.6712, 0.8374, 0.0016], ["Ga", 0.5078, 0.0021, 0.0025], ["Ga", 0.6688, 0.3347, 0.0005], ["Ga", 0.8283, 0.6662, 0.9953], ["Ga", 0.8343, 0.1735, 0.9993], ["N", 0.166, 0.6683, 0.0156], ["N", 0.3302, 0.9972, 0.0097], ["N", 0.1706, 0.1726, 0.0154], ["N", 0.3349, 0.5085, 0.0122], ["N", 0.5042, 0.8362, 0.0157], ["N", 0.5006, 0.3335, 0.0137], ["N", 0.6676, 0.6691, 0.0142], ["N", 0.8376, 0.0081, 0.0132], ["N", 0.6672, 0.1687, 0.0153], ["N", 0.8362, 0.5048, 0.0123], ["N", 0.9936, 0.8346, 0.0119], ["N", 1.0, 0.3355, 0.0146], ["Ga", 0.1663, 0.6668, 0.0568], ["Ga", 0.3317, 0.999, 0.0551], ["Ga", 0.1669, 0.167, 0.0568], ["Ga", 0.3336, 0.5014, 0.0558], ["Ga", 0.5006, 0.8331, 0.0573], ["Ga", 0.5, 0.3328, 0.0562], ["Ga", 0.6679, 0.6672, 0.0561], ["Ga", 0.8348, 0.002, 0.0558], ["Ga", 0.6675, 0.1673, 0.057], ["Ga", 0.8343, 0.5019, 0.0553], ["Ga", 0.9981, 0.8329, 0.0549], ["Ga", 0.9997, 0.3336, 0.0565], ["N", 0.0, 0.5, 0.0703], ["N", 0.1667, 0.8333, 0.0703], ["N", 0.0, 0.0, 0.0703], ["N", 0.1667, 0.3333, 0.0703], ["N", 0.3333, 0.6667, 0.0703], ["N", 0.3333, 0.1667, 0.0703], ["N", 0.5, 0.5, 0.0703], ["N", 0.6667, 0.8333, 0.0703], ["N", 0.5, 0.0, 0.0703], ["N", 0.6667, 0.3333, 0.0703], ["N", 0.8333, 0.6667, 0.0703], ["N", 0.8333, 0.1667, 0.0703], ["Ga", 0.0, 0.5, 0.1127], ["Ga", 0.1667, 0.8333, 0.1127], ["Ga", 0.0, 0.0, 0.1127], ["Ga", 0.1667, 0.3333, 0.1127], ["Ga", 0.3333, 0.6667, 0.1127], ["Ga", 0.3333, 0.1667, 0.1127], ["Ga", 0.5, 0.5, 0.1127], ["Ga", 0.6667, 0.8333, 0.1127], ["Ga", 0.5, 0.0, 0.1127], ["Ga", 0.6667, 0.3333, 0.1127], ["Ga", 0.8333, 0.6667, 0.1127], ["Ga", 0.8333, 0.1667, 0.1127], ["N", 0.1667, 0.6667, 0.1266], ["N", 0.3333, 1.0, 0.1266], ["N", 0.1667, 0.1667, 0.1266], ["N", 0.3333, 0.5, 0.1266], ["N", 0.5, 0.8333, 0.1266], ["N", 0.5, 0.3333, 0.1266], ["N", 0.6667, 0.6667, 0.1266], ["N", 0.8333, 1.0, 0.1266], ["N", 0.6667, 0.1667, 0.1266], ["N", 0.8333, 0.5, 0.1266], ["N", 0.0, 0.8333, 0.1266], ["N", 1.0, 0.3333, 0.1266], ["Ga", 0.1667, 0.6667, 0.1691], ["Ga", 0.3333, 1.0, 0.1691], ["Ga", 0.1667, 0.1667, 0.1691], ["Ga", 0.3333, 0.5, 0.1691], ["Ga", 0.5, 0.8333, 0.1691], ["Ga", 0.5, 0.3333, 0.1691], ["Ga", 0.6667, 0.6667, 0.1691], ["Ga", 0.8333, 1.0, 0.1691], ["Ga", 0.6667, 0.1667, 0.1691], ["Ga", 0.8333, 0.5, 0.1691], ["Ga", 0.0, 0.8333, 0.1691], ["Ga", 1.0, 0.3333, 0.1691], ["N", 0.0, 0.5, 0.183], ["N", 0.1667, 0.8333, 0.183], ["N", 0.0, 0.0, 0.183], ["N", 0.1667, 0.3333, 0.183], ["N", 0.3333, 0.6667, 0.183], ["N", 0.3333, 0.1667, 0.183], ["N", 0.5, 0.5, 0.183], ["N", 0.6667, 0.8333, 0.183], ["N", 0.5, 0.0, 0.183], ["N", 0.6667, 0.3333, 0.183], ["N", 0.8333, 0.6667, 0.183], ["N", 0.8333, 0.1667, 0.183], ["Ga", 0.0, 0.5, 0.2255], ["Ga", 0.1667, 0.8333, 0.2255], ["Ga", 0.0, 0.0, 0.2255], ["Ga", 0.1667, 0.3333, 0.2255], ["Ga", 0.3333, 0.6667, 0.2255], ["Ga", 0.3333, 0.1667, 0.2255], ["Ga", 0.5, 0.5, 0.2255], ["Ga", 0.6667, 0.8333, 0.2255], ["Ga", 0.5, 0.0, 0.2255], ["Ga", 0.6667, 0.3333, 0.2255], ["Ga", 0.8333, 0.6667, 0.2255], ["Ga", 0.8333, 0.1667, 0.2255], ["N", 0.1667, 0.6667, 0.2393], ["N", 0.3333, 1.0, 0.2393], ["N", 0.1667, 0.1667, 0.2393], ["N", 0.3333, 0.5, 0.2393], ["N", 0.5, 0.8333, 0.2393], ["N", 0.5, 0.3333, 0.2393], ["N", 0.6667, 0.6667, 0.2393], ["N", 0.8333, 1.0, 0.2393], ["N", 0.6667, 0.1667, 0.2393], ["N", 0.8333, 0.5, 0.2393], ["N", 0.0, 0.8333, 0.2393], ["N", 1.0, 0.3333, 0.2393], ["H", 0.3333, 1.0, 0.2615], ["H", 0.1667, 0.1667, 0.2615], ["H", 0.3333, 0.5, 0.2615], ["H", 0.5, 0.8333, 0.2615], ["H", 0.6667, 0.6667, 0.2615], ["H", 0.6667, 0.1667, 0.2615], ["H", 0.8333, 0.5, 0.2615], ["H", 0.0, 0.8333, 0.2615], ["H", 1.0, 0.3333, 0.2615], ["Sc", 0.3102, 0.763, 0.8958], ["O", 0.9512, 0.542, 0.7339], ["O", 0.7663, 0.642, 0.9572], ["O", 0.2043, 0.7525, 0.8591], ["B", 0.2349, 0.3758, 0.7206], ["B", 0.5939, 0.8835, 0.9465], ["B", 0.5007, 0.4548, 0.8484], ["O", 0.1314, 0.8659, 0.6488], ["O", 0.5425, 0.04, 0.7611], ["B", 0.867, 0.4317, 0.7534], ["O", 0.3469, 0.6417, 0.7888], ["O", 0.0924, 0.9784, 0.8283], ["O", 0.3226, 0.8397, 0.797], ["O", 0.3153, 0.5151, 0.7153], ["O", 0.132, 0.6385, 0.9199], ["Sc", 0.521, 0.243, 0.8376], ["O", 0.5981, 0.0797, 0.8272], ["B", 0.1101, 0.2924, 0.8036], ["B", 0.8028, 0.1409, 0.6782], ["B", 0.757, 0.8137, 0.8103], ["O", 0.5993, 0.5625, 0.9157], ["O", 0.2869, 0.2814, 0.7192], ["O", 0.4821, 0.1518, 0.6861], ["O", 0.6634, 0.2901, 0.8736], ["O", 0.3267, 0.5841, 0.9007], ["O", 0.2683, 0.3336, 0.9102], ["O", 0.6573, 0.6079, 0.7422], ["O", 0.7853, 0.8926, 0.8317], ["O", 0.8766, 0.1636, 0.6518], ["B", 0.0489, 0.9313, 0.8574], ["O", 0.3042, 0.207, 0.9593], ["O", 0.0287, 0.0076, 0.6474], ["O", 0.7461, 0.8072, 0.6981], ["O", 0.4645, 0.5527, 0.8554], ["Sc", 0.6053, 0.4753, 0.7845], ["O", 0.6894, 0.1501, 0.6826], ["O", 0.1868, 0.3997, 0.7847], ["O", 0.7518, 0.4552, 0.703], ["O", 0.968, 0.5665, 0.8603], ["O", 0.502, 0.1853, 0.9145], ["B", 0.0443, 0.9577, 0.7289], ["O", 0.9939, 0.1751, 0.7938], ["O", 0.5505, 0.8383, 0.7405], ["O", 0.7301, 0.7382, 0.788], ["O", 0.5396, 0.2671, 0.7946], ["Sc", 0.3197, 0.972, 0.7628], ["O", 0.0576, 0.9936, 0.6998], ["O", 0.672, 0.3134, 0.9612], ["O", 0.0619, 0.3751, 0.8869], ["O", 0.3469, 0.9385, 0.9313], ["Sc", 0.7358, 0.82, 0.7439], ["O", 0.0524, 0.5085, 0.9612], ["O", 0.3704, 0.1282, 0.7299], ["O", 0.1171, 0.8974, 0.7404], ["B", 0.7493, 0.2631, 0.9484], ["O", 0.1973, 0.6622, 0.6893], ["O", 0.7969, 0.2977, 0.8236], ["O", 0.8231, 0.2101, 0.9608], ["O", 0.5047, 0.4867, 0.6443], ["O", 0.0202, 0.8021, 0.8658], ["B", 0.4058, 0.0633, 0.7069], ["O", 0.1926, 0.3334, 0.6541], ["Sc", 0.4012, 0.9026, 0.8397], ["Sc", 0.905, 0.8146, 0.672], ["O", 0.3268, 0.7572, 0.964], ["Sc", 0.9591, 0.092, 0.8397], ["B", 0.1582, 0.0016, 0.6495], ["B", 0.7345, 0.1645, 0.8357], ["O", 0.4174, 0.9873, 0.8835], ["B", 0.6527, 0.7918, 0.6765], ["O", 0.5142, 0.4938, 0.961], ["O", 0.0935, 0.3008, 0.72], ["O", 0.2459, 0.0579, 0.7881], ["B", 0.3259, 0.5074, 0.7866], ["Sc", 0.5291, 0.694, 0.8884], ["O", 0.2798, 0.1196, 0.6468], ["Sc", 0.2587, 0.3976, 0.8704], ["Sc", 0.6874, 0.2298, 0.7841], ["O", 0.6346, 0.2854, 0.6474], ["O", 0.5131, 0.37, 0.74], ["O", 0.4303, 0.4813, 0.7863], ["Sc", 0.9358, 0.1671, 0.7485], ["O", 0.7515, 0.2697, 0.9175], ["O", 0.5364, 0.4977, 0.697], ["O", 0.4632, 0.7959, 0.8641], ["B", 0.6074, 0.9667, 0.7546], ["B", 0.3045, 0.731, 0.7798], ["O", 0.7768, 0.4447, 0.7711], ["O", 0.8179, 0.1454, 0.8547], ["Sc", 0.8945, 0.3713, 0.8674], ["B", 0.0621, 0.7046, 0.8611], ["B", 0.6391, 0.5794, 0.9448], ["O", 0.5123, 0.7327, 0.6815], ["O", 0.807, 0.6371, 0.6484], ["B", 0.3984, 0.8842, 0.9517], ["O", 0.1393, 0.2957, 0.8331], ["B", 0.1666, 0.1884, 0.9581], ["B", 0.577, 0.142, 0.665], ["O", 0.8668, 0.3081, 0.7548], ["O", 0.2862, 0.6145, 0.6474], ["Sc", 0.4327, 0.3481, 0.926], ["O", 0.2569, 0.7319, 0.7517], ["O", 0.0724, 0.7365, 0.9623], ["O", 0.6716, 0.8475, 0.962], ["O", 0.0544, 0.0603, 0.9612], ["B", 0.8716, 0.5593, 0.7115], ["O", 0.7146, 0.8335, 0.6496], ["O", 0.3543, 0.9233, 0.7121], ["O", 0.3348, 0.0536, 0.8348], ["B", 0.5736, 0.4996, 0.7251], ["B", 0.2262, 0.0312, 0.8166], ["Sc", 0.0506, 0.1697, 0.6802], ["O", 0.5136, 0.0206, 0.6478], ["B", 0.1695, 0.6058, 0.6618], ["B", 0.6394, 0.2495, 0.9012], ["O", 0.0407, 0.5439, 0.6498], ["B", 0.0884, 0.6377, 0.9478], ["O", 0.7433, 0.0132, 0.7627], ["O", 0.1572, 0.3111, 0.9609], ["Sc", 0.126, 0.7434, 0.7201], ["Sc", 0.3807, 0.5084, 0.671], ["Sc", 0.1511, 0.4458, 0.9246], ["O", 0.9459, 0.9713, 0.7448], ["Sc", 0.6508, 0.4563, 0.6674], ["B", 0.4229, 0.0395, 0.9092], ["O", 0.0164, 0.0165, 0.8721], ["O", 0.5389, 0.9719, 0.9607], ["O", 0.6047, 0.4692, 0.8306], ["O", 0.5383, 0.8397, 0.9203], ["O", 0.8669, 0.1128, 0.7009], ["O", 0.9412, 0.6948, 0.7011], ["B", 0.3914, 0.2626, 0.7296], ["O", 0.4131, 0.3243, 0.8608], ["Sc", 0.3879, 0.7392, 0.7128]]}, "definitions": "The barrier for holes is the channel's valence edge less the insulator's, and that for electrons is the insulator's conduction edge less the channel's. By our own rule, the glass's valence edge passes over one filled level for every 20 anions, which in oxides usually puts it 0.2 to 0.7 eV under the highest, and with nitrogen can put it further. Its conduction edge passes over up to as many empty levels that are spread over fewer than ten atoms.", "run_times": ["r²SCAN and HSE06 on the channel's crystal (4 atoms): 11 s on 16 vCPUs (Intel Xeon).", "melt, quench and vibrations of the glass with PET-MAD, 6 runs (120 atoms): 2,357 to 3,299 s each on 4 vCPUs (AMD EPYC).", "r²SCAN relaxation of the glass in the DFT code, 6 runs (120 atoms): 150 to 556 s each on 16 vCPUs (AMD EPYC).", "levels of the glass in the DFT code, once with HSE06 and twice with dielectric-dependent PBE0, 6 runs (120 atoms): 279 to 596 s each on 16 vCPUs (AMD EPYC, Intel Xeon).", "melt and quench of the insulator on the channel with PET-MAD, 10 runs (302 atoms): 1,391 to 3,081 s each on 16 vCPUs (AMD EPYC, Intel Xeon).", "r²SCAN relaxation of the stack in the DFT code, 10 runs (392 atoms): 294 to 1,045 s each on 16 vCPUs (AMD EPYC, Intel Xeon)."]}